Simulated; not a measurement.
{"formula": "AgVCl6", "space_group": "R-3", "property": "Bader charges", "method": {"name": "r²SCAN, with Bader's analysis of the density", "program": "our DFT code", "known_error": "In our tests on over 100 crystals, our DFT code's and VASP's mean charges of an element differed by 0.01 e in the median, and by about 0.3 e at most, in perchlorates, where our DFT code's match a calculation with all the electrons."}, "notes": ["A Bader charge is not an oxidation state: in a salt it's usually smaller, and in an alloy it also counts how the atoms share the space.", "Our own script averages the atoms' charges, and gives any maximum of the density on a bond between two like atoms of a non-metal or metalloid to those atoms.", "The remaining notes are on the crystal's structure and ground state.", "r²SCAN puts Cu's and Ag's filled d levels too high, so such a compound's gap is typically 1 to 2 eV too narrow, and can close."], "structure": {"cell": {"a": 6.121, "c": 16.85}, "sites": [["Ag", "3a", 0, 0, 0], ["V", "3b", 0, 0, 0.5], ["Cl", "18f", 0.016, 0.3118, 0.4227]], "relaxed_in": "r²SCAN", "starting_structure": "a calculated one from the Alexandria database"}, "values": {"mean_charges_e": {"Ag": 0.75, "V": 1.97, "Cl": -0.45}, "mean_basin_volumes_Å3": {"Ag": 18.1, "V": 7.9, "Cl": 26.0}}, "ground_state": {"method": "r²SCAN", "program": "our DFT code", "energy_above_hull_meV_per_atom": 30, "magnetic_order": "none"}, "run_times": {"this_property": ["Our DFT code, r²SCAN single point with Bader charges (8 atoms, 6×6×6 k-mesh): 16 s on 4 vCPUs (Intel Xeon)."]}}